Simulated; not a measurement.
{"formula": "KDy(C2O4)(SO4)·H2O", "space_group": "P2_1/c", "property": "band gap", "method": {"name": "HSE06, without phonons or spin–orbit coupling", "program": "our DFT code", "known_error": "In our tests on crystals other than halides to which it gave 4 to 6 eV, HSE06 missed 14 measured band gaps by 0.4 eV on average, nearly always too narrow, and 28 edges of absorption by as much, either way."}, "notes": ["Real 4f levels can lie within the gap, and absorb light below it.", "The remaining notes are on the crystal's structure and ground state.", "Dy is calculated as trivalent, with its 4f electrons held in the core, so their moment and levels are left out. Its PAW file is pslibrary's, regenerated with an added f projector that was set by agreement with VASP."], "caution": "The crystal's structure or ground state is in some doubt; see the notes after the results.", "values": {"band_gap_eV": 5.06, "gap_type": "direct", "valence_top_at": "Γ", "conduction_bottom_at": "Γ", "least_direct_gap_eV": 5.06}, "structure": {"cell": {"a": 6.498, "b": 8.449, "c": 14.422, "beta": 112.99}, "sites": [["K", "4e", 0.0373, 0.1515, 0.3027], ["Dy", "4e", 0.3305, 0.2441, 0.5858], ["H", "4e", 0.0345, 0.0366, 0.9213], ["H", "4e", 0.2695, 0.4666, 0.4172], ["C", "4e", 0.3658, 0.5333, 0.733], ["C", "4e", 0.4114, 0.0377, 0.7791], ["S", "4e", 0.2636, 0.6655, 0.0273], ["O", "4e", 0.0531, 0.7426, 0.9611], ["O", "4e", 0.1767, 0.093, 0.945], ["O", "4e", 0.2168, 0.052, 0.1707], ["O", "4e", 0.2467, 0.0069, 0.5033], ["O", "4e", 0.2627, 0.1279, 0.723], ["O", "4e", 0.3024, 0.6888, 0.1336], ["O", "4e", 0.348, 0.609, 0.804], ["O", "4e", 0.3943, 0.5538, 0.345], ["O", "4e", 0.4502, 0.7365, 0.0073]], "relaxed_in": "r²SCAN+rVV10", "starting_structure": "a measured one from the Crystallography Open Database"}, "ground_state": {"method": "r²SCAN+rVV10", "program": "our DFT code", "energy_above_hull_meV_per_atom": 14, "band_gap_eV": 3.76, "magnetic_order_without_4f_moments": "none"}, "notes_on_the_results": {"notes": ["The remaining notes are on the crystal's structure and ground state.", "Its volume ends 7% smaller than in the measured structure from which it began."]}, "run_times": {"this_property": ["Our DFT code, HSE06 single point with band energies (64 atoms, 12 k-points, bands at 6 k-points): 8.8 min on 32 vCPUs (AMD EPYC)."]}}